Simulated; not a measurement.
{"step": "AlH2(CH3)* → AlH2* + CH3*", "face": "θ-CuAl₂(101)", "about": "Part of a network of reactions for the thermal atomic layer deposition of CuAl2 on itself. The slab was cut from the crystal at rev-vdW-DF2's lattice (a = 6.044, c = 4.870 Å), and is 6.3 Å thick, with its lowest 42% of atoms held and Al and Cu outermost. In rev-vdW-DF2 its surface energy is 20% above that of the lowest face that was tried, (001), at chemical potentials midway between those of the film's equilibria with its two neighbouring solids. In rev-vdW-DF2's tests of this slab with Cl, CO and an adatom, a finer k-mesh than the energies' moved an energy of adsorption by up to 0.03 eV (2.5%), a wider cell (where the site was the same) by 0.01 eV (1.1%), and more held layers by 0.11 eV (10.4%), where the percentages are of those energies' mean size. By rev-vdW-DF2's static energies this ending would take up more Al even at the film's Al-poor limit, so a lone fragment here binds to a face that would probably be partly covered. The film is taken to be this form of the crystal, though it may grow in another, or be amorphous.", "method": "Plane-wave PAW DFT in our DFT code. rev-vdW-DF2 made the structures and vibrations, from starts that learned potentials proposed, and r²SCAN+rVV10, optB88-vdW and RPBE are single points on those structures. optB88-vdW is close kin to rev-vdW-DF2, so their agreement shows little, and RPBE has no dispersion, so it binds large fragments too weakly. A star marks what is adsorbed. Each fragment is alone in its cell on a clean face, where a film that grows is crowded and rough. Energies are electronic, with no zero-point energy unless they say so. The slab is Al48Cu24, with its lowest 30 atoms held, in a cell of 1.41 nm² by 22.5 Å, with a dipole correction. Its k-mesh is 2×2 shifted for structures and 3×3 shifted for energies, which are extrapolated from a Gaussian smearing of 0.2 eV. Each energy had a search for lower electronic states. rev-vdW-DF2's also tested for a magnet, and the other methods have spin only where it found one. Wavenumbers are with the slab held still, so by the reduced mass the stretch of a bond to one of its atoms is too low, by up to about half where that atom is much the lighter. Reactants and products are each at their lowest found, and apart, from runs that aren't among those timed here. Free molecules and solids were relaxed in rev-vdW-DF2 too, in cells and meshes of their own, and each method has one cutoff for them and the slab. Atoms count as bonded within 1.22 times the sum of their covalent radii plus 0.1 Å, and hollows of different stacking aren't told apart.", "search": "The learned potential PET-MAD began 18 scans and 40 guesses with the bonds half made, and refined the lowest, which it also tried at 24 other places. Another learned potential climbed from 32 copies of the lowest tops. DFT tried 3 of the lowest paths, and a lower one may exist. Moves between sites and conformers are taken to be faster than the step. One calculator jumped between all these structures, which is the likely cause of any warning on its trajectory's energy.", "known_errors": ["Against 15 barriers of small molecules on Ru, Rh, Ir and NiAl, derived from measurements (three are those of functionals that match molecular beams, one of them RPBE), the mean absolute error was 0.41 eV (46% of the mean size) in rev-vdW-DF2, 0.50 (55%) in r²SCAN+rVV10, 0.35 (39%) in optB88-vdW and 0.16 (18%) in RPBE. On average rev-vdW-DF2 put the 7 from the gas 0.56 eV (77%) too low, the 5 splittings on the surface 0.29 eV (31%) too low and the 3 recombinations 0.28 eV (22%) too high. In rev-vdW-DF2, 29 differences between them of over 0.2 eV (0.87 on average) were 58% off, and 86% had the right sign. So rev-vdW-DF2 missed our pass mark (0.2 eV and 25%, with differences under 50% off and 85% right in sign). RPBE met it. Trends between faces are barely tested. No measured case had a halogen, a precursor or a large ligand, or was on Mo or a silicide.", "In all 26 whole reactions that were checked against tabulated enthalpies (of metal halides, carbonyls and RuO₄), all four methods put the way from the gaseous precursor to the film too far uphill, by a mean 1.6 to 1.9 eV a molecule (47% to 57% of the mean size). Their spread doesn't show this error, and how it's shared among the steps is unknown.", "A random 162 steps were searched again on PET-MAD alone, about three times as hard and from another seed. In rev-vdW-DF2 its top was over 0.1 eV lower (about 14% of a typical barrier) in 24, and that much higher in 11. Only 10 of the lower ones were converged saddles that lead to the products, and those were at most 0.5 eV lower.", "As a test of the program alone, VASP made r²SCAN+rVV10 single points on the same structures for 1099 steps of smaller fragments without spin. Its barriers differed from our DFT code's by a mean 0.004 eV (0.6% of their mean size), and by at most 0.03."], "outcome": "The top is a saddle that was converged on DFT's forces, with a negative curvature along its mode. DFT relaxations from its two sides gave the structures before and after it. Those could stop at 0.05 eV/Å, so either may be a shelf and no true minimum.", "top_above_the_reactants_eV": {"rev-vdW-DF2": 0.57, "r²SCAN+rVV10": 0.41, "optB88-vdW": 0.57, "RPBE": 0.73, "range": "0.32 eV, 56% of their mean size (0.16 eV without RPBE)"}, "top_above_the_free_molecule_eV": {"rev-vdW-DF2": -1.06, "r²SCAN+rVV10": -1.43, "optB88-vdW": -1.02, "RPBE": -0.42, "range": "1.01 eV, 103% of their mean size (0.41 eV without RPBE)", "signs": "agree"}, "reaction_energy_eV": {"rev-vdW-DF2": 0.26, "r²SCAN+rVV10": 0.16, "optB88-vdW": 0.27, "RPBE": 0.34, "range": "0.18 eV, 70% of their mean size (0.11 eV without RPBE)", "signs": "agree"}, "rates": {"about": "By transition-state theory, at kT/h over the highest in free energy of the top and the two sides, with no tunnelling, diffusion or count of equivalent paths. Where two fragments meet, a constant is per site, and is to be multiplied by both coverages. The adsorbate's atoms vibrate harmonically on a rigid slab, with imaginary modes and those under 50 cm⁻¹ raised to that, which understates the entropy of what is loosely bound.", "°C": [200, 300, 400], "forward": {"rev-vdW-DF2_zero_point_change_to_the_top_eV": -0.04, "rev-vdW-DF2_prefactor_over_the_top_at_300_°C_per_s": "2.2e+12", "log10_rate_constant_per_s": {"rev-vdW-DF2": [6.6, 7.6, 8.4], "r²SCAN+rVV10": [8.3, 9.1, 9.6], "optB88-vdW": [6.6, 7.6, 8.4], "RPBE": [4.9, 6.3, 7.2], "range": [3.4, 2.8, 2.4], "range_without_RPBE": [1.7, 1.5, 1.2]}}, "backward": {"rev-vdW-DF2_zero_point_change_to_the_top_eV": 0.01, "rev-vdW-DF2_prefactor_over_the_top_at_300_°C_per_s": "1.1e+12", "log10_rate_constant_per_s": {"rev-vdW-DF2": [8.6, 9.2, 9.6], "r²SCAN+rVV10": [9.3, 9.8, 10.1], "optB88-vdW": [8.7, 9.2, 9.6], "RPBE": [7.8, 8.5, 9.0], "range": [1.5, 1.3, 1.1], "range_without_RPBE": [0.7, 0.6, 0.5]}}, "from_the_gas": {"about": "Of an ideal gas that is trapped at every collision, and then either leaves or takes this step, on 15 sites a nm².", "collisions_per_site_and_s_at_10_Pa": [12000.0, 11000.0, 10000.0], "log10_chance_per_collision": {"rev-vdW-DF2": [0.0, 0.0, 0.0], "r²SCAN+rVV10": [0.0, 0.0, 0.0], "optB88-vdW": [0.0, 0.0, 0.0], "RPBE": [-0.9, -1.5, -1.9], "range": [0.9, 1.5, 1.9], "range_without_RPBE": [0.0, 0.0, 0.0]}}}, "in_rev-vdW-DF2": {"apart": {"AlH2(CH3)*": "Al to 2 Al and 1 Cu; H to 1 Al (×2)", "AlH2*": "Al to 2 Al and 1 Cu; H to 1 Al", "CH3*": "C to 1 Al"}, "along_the_path": {"before": {"eV_against_the_top_on_the_structures_mesh": -0.01, "parting_Al1–C2_Å": 2.33, "bonded": "Al to 2 Al and 1 Cu; C to 1 Al; H to 1 Al"}, "top": {"eV_against_the_top_on_the_structures_mesh": 0.0, "parting_Al1–C2_Å": 2.57, "bonded": "Al to 2 Al and 1 Cu; C to 1 Al; H to 1 Al"}, "after": {"eV_against_the_top_on_the_structures_mesh": -0.13, "parting_Al1–C2_Å": 3.83, "bonded": "Al to 2 Al and 1 Cu; C to 1 Al; H to 1 Al"}}, "at_the_top": {"bonds_to_the_slab_Å": {"Al1–Cu(s)": [2.32], "Al1–Al(s)": [2.79, 2.8], "C2–Al(s)": [2.05], "H6–Al(s)": [1.86]}, "own_bonds_Å": {"C2–H3": 1.1, "C2–H4": 1.1, "C2–H5": 1.11, "Al1–H6": 1.71, "Al1–H7": 1.59}, "bader_charge_e": -0.3, "bader_charges_e": {"Al1": 1.97, "C2": -0.78, "H3": 0.03, "H4": 0.03, "H5": -0.03, "H6": -0.83, "H7": -0.68}, "work_function_eV": {"clean": 4.6, "with_it": 4.42}, "d_band_centre_of_the_bonded_atoms_when_clean_eV": -3.3, "largest_move_of_a_slab_atom_Å": 0.24, "wavenumbers_cm-1": "68i 84 120 135 158 285 397 411 484 558 586 603 1040 1217 1359 1367 1398 1866 2858 2929 2984", "structure_Å": "Al1 0.00 0.00 1.72; C2 2.22 -1.28 1.91; H3 3.14 -0.71 2.14; H4 2.44 -2.35 2.00; H5 1.55 -1.08 2.78; H6 -0.88 -1.43 1.39; H7 -0.17 0.41 3.25; Al(s) -0.81 -1.53 -0.47; Cu(s) 0.30 0.90 -0.40; Al(s) 1.94 -0.91 -0.08"}}, "notes": ["No barrier was sought between the gas and its adsorbed state."], "run_times": ["a search for a fragment's poses with the learned potential PET-MAD (79 atoms): 274 s on 16 vCPUs (Intel Xeon).", "a search for a step's saddles with the learned potential PET-MAD (79 atoms): 1,828 s on 16 vCPUs (Intel Xeon).", "rev-vdW-DF2 search for a saddle and its ends in our DFT code, with the learned potential PET-MAD choosing the steps (79 atoms): 936 s on 16 vCPUs (Intel Xeon).", "rev-vdW-DF2 relaxation of a slab in our DFT code (72 atoms): 53 s on 16 vCPUs (Intel Xeon).", "rev-vdW-DF2 single point on a slab in our DFT code, with a search for lower electronic states, 3 runs (72 to 79 atoms): 18 to 279 s each on 16 vCPUs (AMD EPYC, Intel Xeon).", "r²SCAN+rVV10 single point on a slab in our DFT code, with a search for lower electronic states, 2 runs (72 to 79 atoms): 152 to 248 s each on 16 vCPUs (Intel Xeon).", "optB88-vdW single point on a slab in our DFT code, with a search for lower electronic states, 2 runs (72 to 79 atoms): 28 to 105 s each on 16 vCPUs (AMD EPYC, Intel Xeon).", "RPBE single point on a slab in our DFT code, with a search for lower electronic states, 2 runs (72 to 79 atoms): 21 to 49 s each on 16 vCPUs (AMD EPYC, Intel Xeon).", "searches for saddles and their ends with a learned potential, and not DFT (79 atoms): 28 s on one shared H100.", "rev-vdW-DF2 force constants of an adsorbate by finite differences in our DFT code, 2 runs (79 atoms): 372 to 768 s each on 16 vCPUs (Intel Xeon)."]}